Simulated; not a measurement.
{"formula": "C24H22Cu2I2N4", "space_group": "P-1", "property": "electric field gradients and quadrupole couplings", "method": {"name": "r²SCAN+rVV10", "program": "dft", "known_error": "In our tests on 74 crystals, 83 quadrupole couplings of various elements lay typically 10% from the measured ones, and within 25% four times in five, though small ones can be far off."}, "notes": ["The gradients are for atoms at rest. Vzz is the tensor's principal value of largest size. A coupling is the size of eQVzz/h, for the isotope's tabulated quadrupole moment Q (Stone, IAEA, INDC(NDS)-0833, 2021). A site's number counts its element's sites in the structure's order.", "Spin–orbit coupling is left out, which can move the gradients at and beside I. In our tests it moved some heavy elements' by next to nothing, and Bi's in Bi₂Se₃ by over half.", "Our tests had no ²H, and no ¹⁴N in a molecule. Where water or a CH₃, NH₃ or NH₄ group turns, a measured coupling is an average, and can be far smaller.", "The remaining notes are on the crystal's structure and ground state.", "r²SCAN binds monovalent Cu in halides too weakly against divalent Cu and the metal, by 0.3 to 0.5 eV for each Cu atom in our tests against measurement. So it makes the real CuCl, CuBr and CuI unstable, and halides with less Cu too stable.", "r²SCAN+rVV10 puts Cu's and Ag's filled d levels too high, so such a compound's gap is typically 0.6 to 1.1 eV too narrow, and can close."], "caution": "Some of these results are doubtful; see the notes after them.", "structure": {"cell": {"a": 6.899, "b": 8.633, "c": 10.395, "alpha": 66.49, "beta": 86.43, "gamma": 78.12}, "sites": [["N", "2i", 0.1855, 0.2805, 0.256], ["N", "2i", 0.2244, 0.5426, 0.1098], ["H", "2i", 0.0506, 0.6283, 0.3217], ["H", "2i", 0.0629, 0.4113, 0.4365], ["H", "2i", 0.095, 0.8051, 0.0126], ["H", "2i", 0.2454, 0.0143, 0.155], ["H", "2i", 0.2214, 0.7503, 0.4357], ["H", "2i", 0.3504, 0.7481, 0.9799], ["H", "2i", 0.2947, 0.6129, 0.8157], ["H", "2i", 0.3126, 0.0794, 0.901], ["H", "2i", 0.2792, 0.7499, 0.1455], ["H", "2i", 0.3295, 0.3728, 0.7355], ["H", "2i", 0.4854, 0.2518, 0.4409], ["Cu", "2i", 0.0793, 0.104, 0.4089], ["C", "2i", 0.1463, 0.5003, 0.359], ["C", "2i", 0.1848, 0.4402, 0.2428], ["C", "2i", 0.2365, 0.7229, 0.0587], ["C", "2i", 0.2298, 0.278, 0.125], ["C", "2i", 0.25, 0.444, 0.0307], ["C", "2i", 0.2558, 0.143, 0.0809], ["C", "2i", 0.2843, 0.4836, 0.8889], ["C", "2i", 0.2922, 0.1809, 0.9398], ["C", "2i", 0.3027, 0.3487, 0.8451], ["C", "2i", 0.3319, 0.5013, 0.4292], ["C", "2i", 0.3437, 0.6398, 0.4637], ["C", "2i", 0.4906, 0.3613, 0.4662], ["I", "2i", 0.2003, 0.0081, 0.6601]], "relaxed_in": "r²SCAN+rVV10", "starting_structure": "a measured one from the Crystallography Open Database"}, "values": {"sites": {"N1": {"Vzz_1e21_V_per_m2": 4.06, "asymmetry": 1.0, "isotope": "14N", "quadrupole_coupling_size_MHz": 2.01, "highest_NQR_line_MHz": 2.0}, "N2": {"Vzz_1e21_V_per_m2": -6.44, "asymmetry": 0.05, "isotope": "14N", "quadrupole_coupling_size_MHz": 3.18, "highest_NQR_line_MHz": 2.43}, "H1": {"Vzz_1e21_V_per_m2": 2.65, "asymmetry": 0.03, "isotope": "2H", "quadrupole_coupling_size_MHz": 0.183, "highest_NQR_line_MHz": 0.139}, "H2": {"Vzz_1e21_V_per_m2": 2.68, "asymmetry": 0.04, "isotope": "2H", "quadrupole_coupling_size_MHz": 0.185, "highest_NQR_line_MHz": 0.141}, "H3": {"Vzz_1e21_V_per_m2": 2.71, "asymmetry": 0.07, "isotope": "2H", "quadrupole_coupling_size_MHz": 0.187, "highest_NQR_line_MHz": 0.144}, "H4": {"Vzz_1e21_V_per_m2": 2.91, "asymmetry": 0.07, "isotope": "2H", "quadrupole_coupling_size_MHz": 0.201, "highest_NQR_line_MHz": 0.154}, "H5": {"Vzz_1e21_V_per_m2": 2.78, "asymmetry": 0.07, "isotope": "2H", "quadrupole_coupling_size_MHz": 0.192, "highest_NQR_line_MHz": 0.147}, "H6": {"Vzz_1e21_V_per_m2": 2.74, "asymmetry": 0.09, "isotope": "2H", "quadrupole_coupling_size_MHz": 0.189, "highest_NQR_line_MHz": 0.146}, "H7": {"Vzz_1e21_V_per_m2": 2.81, "asymmetry": 0.07, "isotope": "2H", "quadrupole_coupling_size_MHz": 0.194, "highest_NQR_line_MHz": 0.149}, "H8": {"Vzz_1e21_V_per_m2": 2.88, "asymmetry": 0.07, "isotope": "2H", "quadrupole_coupling_size_MHz": 0.199, "highest_NQR_line_MHz": 0.153}, "H9": {"Vzz_1e21_V_per_m2": 2.79, "asymmetry": 0.09, "isotope": "2H", "quadrupole_coupling_size_MHz": 0.193, "highest_NQR_line_MHz": 0.149}, "H10": {"Vzz_1e21_V_per_m2": 2.85, "asymmetry": 0.06, "isotope": "2H", "quadrupole_coupling_size_MHz": 0.197, "highest_NQR_line_MHz": 0.151}, "H11": {"Vzz_1e21_V_per_m2": 2.8, "asymmetry": 0.07, "isotope": "2H", "quadrupole_coupling_size_MHz": 0.193, "highest_NQR_line_MHz": 0.148}, "Cu": {"Vzz_1e21_V_per_m2": 11.3, "asymmetry": 0.71, "Vzz_axis": "at 89° to its shortest bond (to N)", "isotope": "63Cu", "quadrupole_coupling_size_MHz": 60.3, "highest_NQR_line_MHz": 32.6}, "C1": {"Vzz_1e21_V_per_m2": -1.08, "asymmetry": 0.92}, "C2": {"Vzz_1e21_V_per_m2": -2.09, "asymmetry": 0.39}, "C3": {"Vzz_1e21_V_per_m2": 3.71, "asymmetry": 0.05}, "C4": {"Vzz_1e21_V_per_m2": -2.25, "asymmetry": 0.27}, "C5": {"Vzz_1e21_V_per_m2": -2.63, "asymmetry": 0.18}, "C6": {"Vzz_1e21_V_per_m2": 2.42, "asymmetry": 0.27}, "C7": {"Vzz_1e21_V_per_m2": 2.3, "asymmetry": 0.36}, "C8": {"Vzz_1e21_V_per_m2": 2.61, "asymmetry": 0.01}, "C9": {"Vzz_1e21_V_per_m2": 2.66, "asymmetry": 0.04}, "C10": {"Vzz_1e21_V_per_m2": 2.45, "asymmetry": 0.72}, "C11": {"Vzz_1e21_V_per_m2": 2.84, "asymmetry": 0.14}, "C12": {"Vzz_1e21_V_per_m2": 3.04, "asymmetry": 0.05}, "I": {"Vzz_1e21_V_per_m2": 35.5, "asymmetry": 0.03, "isotope": "127I", "quadrupole_coupling_size_MHz": 591, "highest_NQR_line_MHz": 177}}}, "ground_state": {"method": "r²SCAN+rVV10", "program": "dft", "energy_above_hull_meV_per_atom": 158, "magnetic_order": "none"}, "notes_on_the_results": {"notes": ["By Löwdin's projections, Cu's d orbitals hold 9.83 electrons, and dxy + dx²−y² − (dxz + dyz)/2 − dz² is −0.04, with z along the axis of Vzz. These counts move charge from anions to cations, so they compare only between sites with like neighbours, and to about 0.03 electron. A positive imbalance makes Vzz more positive, but uneven p orbitals, which aren't counted, often outweigh it.", "Where the asymmetry is near 1, Vzz's sign and axis say little.", "The remaining notes are on the crystal's structure and ground state.", "Its volume ends 6% smaller than in the measured structure from which it began. The calculation leaves out thermal and zero-point expansion."]}, "run_times": {"this_property": ["r²SCAN+rVV10 single point with electric field gradients (54 atoms, 72 k-points): 29 s on 16 vCPUs (AMD EPYC).", "r²SCAN+rVV10 single point (54 atoms, 72 k-points): 37 s on 16 vCPUs (AMD EPYC).", "Together these used 18 vCPU-minutes."]}}